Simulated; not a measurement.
{"formula": "Ba2GaSbAs", "space_group": "P2_1/m", "property": "electric field gradients and quadrupole couplings", "method": {"name": "r²SCAN+rVV10", "program": "dft", "known_error": "In our tests on 74 crystals, 83 quadrupole couplings of various elements lay typically 10% from the measured ones, and within 25% four times in five, though small ones can be far off."}, "notes": ["The gradients are for atoms at rest. Vzz is the tensor's principal value of largest size. A coupling is the size of eQVzz/h, for the isotope's tabulated quadrupole moment Q (Stone, IAEA, INDC(NDS)-0833, 2021). A site's number counts its element's sites in the structure's order.", "Spin–orbit coupling is left out, which can move the gradients at and beside Sb. In our tests it moved some heavy elements' by next to nothing, and Bi's in Bi₂Se₃ by over half."], "caution": "Some of these results are doubtful; see the notes after them.", "structure": {"cell": {"a": 7.658, "b": 4.573, "c": 10.308, "beta": 107.31}, "sites": [["Ba", "2e", 0.2092, 0.25, 0.4003], ["Ba", "2e", 0.2511, 0.25, 0.9767], ["Ga", "2e", 0.5164, 0.25, 0.7176], ["Sb", "2e", 0.6826, 0.25, 0.2948], ["As", "2e", 0.8342, 0.25, 0.8317]], "relaxed_in": "r²SCAN+rVV10", "starting_structure": "a calculated one from the Alexandria database"}, "values": {"sites": {"Ba1": {"Vzz_1e21_V_per_m2": 9.51, "asymmetry": 0.36, "isotope": "137Ba", "quadrupole_coupling_size_MHz": 54.2, "highest_NQR_line_MHz": 27.7}, "Ba2": {"Vzz_1e21_V_per_m2": 5.77, "asymmetry": 0.59, "isotope": "137Ba", "quadrupole_coupling_size_MHz": 32.9, "highest_NQR_line_MHz": 17.4}, "Ga": {"Vzz_1e21_V_per_m2": -6.29, "asymmetry": 0.19, "isotope": "69Ga", "quadrupole_coupling_size_MHz": 26.0, "highest_NQR_line_MHz": 13.1}, "Sb": {"Vzz_1e21_V_per_m2": -19.5, "asymmetry": 0.95, "isotope": "121Sb", "quadrupole_coupling_size_MHz": 255, "highest_NQR_line_MHz": 68.1}, "As": {"Vzz_1e21_V_per_m2": 13.3, "asymmetry": 0.85, "Vzz_axis": "towards a neighbouring Ga", "isotope": "75As", "quadrupole_coupling_size_MHz": 100, "highest_NQR_line_MHz": 55.8}}}, "ground_state": {"method": "r²SCAN+rVV10", "program": "dft", "energy_above_hull_meV_per_atom": 87, "magnetic_order": "none"}, "notes_on_the_results": {"notes": ["By Löwdin's projections, As's p orbital along the axis of Vzz holds 1.13 electrons, and the two across it 1.36 each on average. These counts move charge from anions to cations, so they compare only between sites with like neighbours, and to about 0.03 electron. In our tests such counts followed large changes of a gradient, but not always those of about 10%.", "At Ba1, Ba2, Ga and Sb, a coarser mesh of k-points may change the gradient by up to a quarter, or by 0.04 × 10²¹ V/m² where it is small.", "Where the asymmetry is near 1, Vzz's sign and axis say little."]}, "run_times": {"this_property": ["r²SCAN+rVV10 single point with electric field gradients, 2 runs (10 atoms): 29 s (560 k-points) and 34 s (1,134 k-points) on 16 vCPUs (AMD EPYC).", "r²SCAN+rVV10 single point (10 atoms, 270 k-points): 28 s on 16 vCPUs (AMD EPYC).", "Together these used 24 vCPU-minutes."]}}